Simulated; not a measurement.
{"film": "amorphous In–Ga–Zn oxide (In:Ga:Zn = 3:1:1)", "defect": "two H in an oxygen vacancy", "series": "Pairs of H in oxygen vacancies in amorphous In–Ga–Zn oxide (In:Ga:Zn = 3:1:1), from site to site", "method": "Plane-wave PAW DFT in our DFT code, at the one k-point (¼, ¼, ¼) and at the film's own fixed lattice. r²SCAN found the structures, with the middle of a smooth cutoff at 330 eV in the searches and then at 540 eV. HSE06, DD-PBE0 and HISS are single points at those structures, at 510 eV. DD-PBE0 has 1/ε∞ = 0.26 of exact exchange, by the film's calculated ε∞, and HISS is a double range-separated hybrid. An even number of electrons was relaxed without spin, and then tested for a lower magnetic state in r²SCAN, but in the hybrids only at saddles with a narrow gap. \"HSE06, relaxed\" is no single point, but has each structure converged again in HSE06. At each charge DFT relaxed starting structures about the site, and for a full shell that stayed there a learned potential proposed more. The lowest form at the site was taken, which needn't be the lowest in the cell. Where hops were searched, it then settled, step by step, into any lower minimum that it reaches with its electrons kept, either over less than 0.2 eV or, if that minimum is no hop away, by a way no higher than its lowest hop. Values are for the settled form unless they say otherwise. At charge 0 only forms with both H on metals were searched, and others may lie lower. At +2, which was searched less widely, the pair is H₂, or one H on metal with a hydroxyl near it. A formation energy has the Fermi level at the conduction edge, counts O from ½O₂ and H from ½H₂ at rest, and has Kumagai and Oba's correction for a charge's images. A level (q/q′) is the Fermi level at which those charges tie. Levels are counted from the same method's conduction edge in the perfect cell, with its atoms at rest, so a negative one is in the gap and a positive one in the band. That edge is at Γ, from a 2×2×2 mesh. Electrons that spread over more than a quarter of the atoms are the band's, and give no value. Atoms' shares and charges, lengths and harmonic wavenumbers are r²SCAN's. A free energy adds the ideal gas and three modes for each atom that comes or goes, and no other change in the film's vibrations or edges. To see whether the glass itself had relaxed, each full shell's form was undone, with any missing O put back in the best of up to 25 holes. A form one hop away wasn't, and may include such a gain. It's the end of one of the lowest few hops, and others may end lower. In, Ga and Zn count as bonded to O within 2.65, 2.35 and 2.5 Å, and to H within 2.45, 2.2 and 2.25. A bond to O is broken or made if it passes that by 0.15 Å on both sides. Coordinates are in Å from the O, the vacant site, the H or the middle of two H.", "film's_making": "The film is modelled by 8 cubic, periodic and stoichiometric cells of 168 atoms, with no surface and no hydrogen of their own. A learned potential cooled each from a melt, at 10 K/ps from 1,900 to 700 K, at no pressure. r²SCAN relaxed the cells to zero pressure, though a cube keeps a shear stress of about 1 GPa, and aged them: it put a vacancy (neutral, and +2) or a proton at each O, or a hydride beside each metal atom, relaxed, undid that and relaxed again, and kept any form that was over 0.04 eV lower with no O–O or metal–metal bond. A wider search can still find lower ones. A sputtered or ALD film isn't made so, and its structure may differ.", "known_errors": "At 34 sites r²SCAN's search was repeated with twice the effort and another seed. Of their 60 forms, 49 kept their energy within 0.05 eV. Seven came out lower, by up to 0.4 eV (about 30% of r²SCAN's gap), and four higher, by up to 0.75. Forms in five compositions were relaxed again in cells eight times as large, in r²SCAN at the lower cutoff and with no new search. Some bare vacancies then gave their electrons to the band, and fell by 0.4 to 1.5 eV (30% of r²SCAN's gap or more), so the small cell can hold forms that a film wouldn't. They were all three neutral ones whose filled level lay within 0.3 eV of the conduction edge, three of 13 from there to 0.7, and seven of nine at +1 within 0.6, but none of 13 deeper forms. With electrons kept at the defect, 39 levels moved by 0.05 eV (root mean square; 4% of that gap), and 81 formation energies by 0.06, but 20 others, in which more than five atoms move over 0.5 Å, by 0.18 (15%). At the same structures, 16 r²SCAN levels differed in VASP by 0.04 eV, and 40 formation energies by 0.07 (root mean squares; 3 and 5% of the gap). From each method's conduction edge, 29 levels lay on average 0.57 eV higher in r²SCAN than in the RPA with G₀W₀'s edge, and 0.40 higher in HSE06 (19 and 14% of G₀W₀'s gap). DD-PBE0's and HISS's differed from the RPA's by 2 and 5% of it (root mean squares), though their gaps are 17% wider.", "lab_check": "We found no measured thermodynamic level or formation energy of this defect in an amorphous film, so those and their trends with composition are unchecked. HSE06's gap of amorphous InGaZnO₄ is 21% under measured ones, and DD-PBE0's and HISS's are 8 to 9% over.", "cell": {"atoms": "In42 Ga14 Zn14 O98", "side_Å": 12.91, "film's_density_g/cm³": 6.27}, "site": "cell 2, site 159 (In2Zn2), an O that was chosen at random, apart from its cell's others", "that_O_in_the_perfect_film": {"its_metals_(and_how_many_O_each_has)": "Zn at 2.00 Å (4 O), Zn at 2.06 Å (4 O), In at 2.12 Å (5 O), In at 2.21 Å (6 O)", "Bader_charge_e": -1.29, "electron's_potential_energy_over_the_mean_at_O_eV": -0.01, "atoms_within_3.5_Å_xyz": "O 0.00 0.00 0.00; Zn 1.88 0.67 0.09; Zn -0.27 -1.80 -0.97; In -0.38 -0.47 2.04; In -1.26 1.17 -1.38; O -1.97 -0.85 -1.57; O 2.50 -1.19 0.47; O -2.61 1.32 0.34; O 1.46 0.24 2.71; Zn -3.03 -0.76 0.20; O -2.21 -1.37 1.87; O 1.78 2.70 0.41; O 0.01 0.78 -3.19; O 1.02 -2.15 -2.38; O 2.72 1.07 -1.68; O -0.27 3.02 -1.65"}, "cell's_gap_eV": {"r²SCAN": 1.07, "HSE06": 2.12, "DD-PBE0": 2.9, "HISS": 3.01, "HSE06, relaxed": 2.19}, "calculated_static_permittivity_in_the_correction": 13.9, "charges": [{"charge": "+2", "starting_structures": "31, of which 1 went to another place or bonding", "hydrogen_is": "one H on metal and a hydroxyl", "hydrogen": [{"nearest_O_Å": 2.727, "its_metals": "In at 1.86 Å (4 O), Zn at 2.05 Å (3 O)", "other_H_Å": 3.372, "Bader_charge_e": -0.47}, {"nearest_O_Å": 0.972, "next_O_Å": 2.05, "between_those_O_Å": 2.68, "nearest_O's_metals": "In at 2.20 Å (5 O), In at 2.26 Å (5 O), In at 2.36 Å (4 O)", "other_H_Å": 3.372, "Bader_charge_e": 0.58}], "from_the_chosen_site_Å": 1.94, "film's_change": {"furthest_move": "Zn by 0.63 Å", "move_over_0.5_Å": "1 Zn"}, "atoms_within_3.5_Å_xyz": "In -0.06 -1.52 0.12; H 0.23 -0.70 -1.52; H -0.23 0.70 1.52; O -1.06 0.23 1.34; O 1.56 -0.64 1.07; In -1.70 1.82 -0.12; O 0.17 2.49 0.61; Zn 2.19 -0.10 -1.58; O -2.36 0.41 -1.45; O -1.97 -2.23 0.15; O 1.97 1.84 -1.30; Ga 1.61 -0.66 2.93; O 2.65 -1.92 -1.17", "H's_wavenumbers_cm⁻¹": [3628, 1296, 955, 806, 786, 565], "formation_energy_eV": {"r²SCAN": 2.34, "HSE06": 2.48, "DD-PBE0": 3.16, "HISS": 3.45, "HSE06, relaxed": 2.56}, "of_which_the_images'_correction_in_r²SCAN_eV": 0.38, "to_add_for_a_free_energy_eV": {"for its O, against 0.2 bar of O₂": {"100 °C": -0.39}, "for its H, against 0.05 bar of H₂": {"100 °C": 0.73}, "note": "Those two gases can't be in equilibrium together. In H₂, water sets a far lower potential for O, which wasn't calculated."}}, {"charge": "+1", "starting_structures": "2, of which 1 trapped their charge elsewhere in the film and 1 gave electrons to the conduction band", "no_form": "r²SCAN found none here, and the hybrids weren't tried."}, {"charge": "0", "starting_structures": "39", "hydrogen_is": "two H on metals", "hydrogen": [{"nearest_O_Å": 2.766, "its_metals": "Zn at 1.69 Å (3 O), In at 1.93 Å (5 O)", "other_H_Å": 2.421, "Bader_charge_e": -0.49}, {"nearest_O_Å": 2.439, "its_metals": "Zn at 1.78 Å (4 O), In at 1.79 Å (4 O)", "other_H_Å": 2.421, "Bader_charge_e": -0.43}], "from_the_chosen_site_Å": 0.7, "film's_change": {"furthest_move": "O by 1.22 Å", "move_over_0.5_Å": "2 O", "bonds_broken": "1 In–O and 1 Zn–O", "bonds_made": "1 In–O and 1 Ga–O"}, "atoms_within_3.5_Å_xyz": "H 0.73 0.84 -0.48; H -0.73 -0.84 0.48; In -0.13 -0.35 2.09; O -1.24 -0.49 -1.88; Zn 0.18 -1.78 -1.50; In -0.62 1.56 -1.65; Zn -2.36 -0.47 -0.13; O -1.97 1.61 0.10; Zn 2.39 1.01 -0.20; O 1.76 0.51 2.44; O 3.03 -0.81 0.18; O -0.31 -3.24 -0.40; O -0.92 1.42 2.93; O 1.15 -2.25 2.34", "H's_wavenumbers_cm⁻¹": [1653, 1547, 941, 842, 648, 539], "formation_energy_eV": {"r²SCAN": 4.07, "HSE06": 3.91, "DD-PBE0": 3.91, "HISS": 4.12, "HSE06, relaxed": 3.91}, "a_lower_form_one_hop_away": {"hop": "from two H on metals to one H on metal and a hydroxyl", "barrier_in_r²SCAN_eV": 1.39, "formation_energy_eV": {"r²SCAN": 3.94, "HSE06": 3.66, "DD-PBE0": 3.68, "HISS": 4.04, "HSE06, relaxed": 3.67}}, "to_add_for_a_free_energy_eV": {"for its O, against 0.2 bar of O₂": {"100 °C": -0.39}, "for its H, against 0.05 bar of H₂": {"100 °C": 0.61}, "note": "Those two gases can't be in equilibrium together. In H₂, water sets a far lower potential for O, which wasn't calculated."}}], "level_(+2/0)_from_the_conduction_edge_eV": {"r²SCAN": 0.86, "HSE06": 0.71, "DD-PBE0": 0.38, "HISS": 0.33, "HSE06, relaxed": 0.68}, "that_level_with_the_lower_forms_one_hop_away_eV": {"r²SCAN": 0.8, "HSE06": 0.59, "DD-PBE0": 0.26, "HISS": 0.29, "HSE06, relaxed": 0.55}, "stable_charge_at_the_conduction_edge,_before_any_hop": {"r²SCAN": "+2", "HSE06": "+2", "DD-PBE0": "+2", "HISS": "+2", "HSE06, relaxed": "+2"}, "those_methods_agree_on_it": true, "formation_energy_of_this_site's_vacancy_with_no_H,_before_any_settling_elsewhere,_by_charge_eV": {"+2": {"r²SCAN": 3.2, "HSE06": 3.37, "DD-PBE0": 4.07, "HISS": 4.51, "HSE06, relaxed": 3.45}, "0": {"r²SCAN": 4.0, "HSE06": 3.78, "DD-PBE0": 3.83, "HISS": 4.33, "HSE06, relaxed": 3.72}}, "energy_of_filling_it_from_H₂,_for_each_H,_with_electrons_at_the_conduction_edge_eV": {"from charge 0 to 0": {"r²SCAN": 0.03, "HSE06": 0.06, "DD-PBE0": 0.04, "HISS": -0.11, "HSE06, relaxed": 0.1}, "from charge +2 to 0": {"r²SCAN": 0.43, "HSE06": 0.27, "DD-PBE0": -0.08, "HISS": -0.19, "HSE06, relaxed": 0.23}}, "note_on_the_runs": "A run of rough relaxations has up to four, with the time of all and the steps of the longest.", "run_times": ["rough r²SCAN relaxations of a search, in our DFT code, 22 runs (168 to 169 atoms): 68 to 382 s each on 8 vCPUs (AMD EPYC, Intel Xeon).", "relaxations with a learned potential, and not DFT, 2 runs (169 atoms): 8 to 9 s each on one shared H100.", "r²SCAN relaxation and single point, in our DFT code, 3 runs (168 to 169 atoms): 223 to 314 s each on 8 vCPUs (AMD EPYC).", "single points in HSE06, DD-PBE0, HISS, with the search for lower states, in our DFT code, 3 runs (168 to 169 atoms): 43 to 60 s each on one H200.", "HSE06 relaxation and single point, in our DFT code, 3 runs (168 to 169 atoms): 28 to 30 s each on one H200.", "r²SCAN force constants by finite differences, in our DFT code, 3 runs (168 to 169 atoms): 233 to 985 s each on 8 vCPUs (AMD EPYC).", "the molecule O₂ in each method, in our DFT code (2 atoms): 46 s on one H200.", "the molecule H₂ in each method, in our DFT code (2 atoms): 46 s on one H200.", "rough r²SCAN relaxations of a search, in our DFT code (168 atoms): 108 s on 4 vCPUs (AMD EPYC).", "r²SCAN relaxation and single point, in our DFT code (168 atoms): 20 s on one H200.", "single points in r²SCAN, HSE06, DD-PBE0, HISS, with the search for lower states, in our DFT code (168 atoms): 138 s on one H200.", "single points in HSE06, with the search for lower states, in our DFT code (168 atoms): 41 s on one H200."]}